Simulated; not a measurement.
{"formula": "La6Mg23Ge", "space_group": "Fm-3m", "property": "optical response and colour of a metal", "method": {"name": "r²SCAN", "program": "dft", "known_error": "In our tests on 21 metals, its reflectance near 633 nm missed the measured one by 4 percentage points in the median, but by 19 to 28 in copper, TiN and AuAl₂, and in an earlier test by 38 in VN."}, "notes": ["The spectrum is that of independent particles, without local fields or spin–orbit coupling. The free electrons' damping isn't calculated, but taken as 0.1 eV. The transitions between bands are smeared by 0.1 eV, and their lifetimes, which would smooth peaks and dips, are left out.", "A reflectance is a flat surface's at normal incidence, and the colour is that of its mirror reflection in daylight. They and ε are means over polarisations. The film is free-standing and has that mean ε, and the sunlight is AM1.5G. The sphere is far smaller than the wavelength, and a value for a range is a mean over photon energy.", "r²SCAN misplaces the f levels of La, so the transitions from or to them are unreliable.", "The lowest plasmon is taken as the first energy at which ε₁ rises through zero with an ε₂ under 2, or under 5 if that zero is sharp. The strongest peak of energy loss can lie far higher. Over 8 eV ε₁ often grazes zero, so the plasmon can be many eV wide, and another zero could have counted. Its energy hasn't been tested against measurement."], "values": {"unscreened_plasma_energy_of_free_electrons_eV": 2.08, "lowest_plasmon_eV": 10.91, "interband_onset_eV": null, "reflectance_percent": {"450 nm": 64, "550 nm": 67, "633 nm": 69, "650 nm": 68}, "permittivity_at_633_nm": {"ε1": -14, "ε2": 22}, "interband_ε2": {"0.5 eV": 79, "0.75 eV": 78, "1 eV": 47, "1.25 eV": 35, "1.5 eV": 31, "2 eV": 20, "3 eV": 9.3, "5 eV": 2.8}, "plasmonic_quality_−ε1/ε2_at_633_nm": 0.62, "colour_CIELAB": {"L*": 86, "a*": 0, "b*": 4, "C*": 4}, "sunlight_absorbed_by_an_opaque_piece_percent": 33, "daylight_through_a_10_nm_film_percent": 24, "absorption_of_a_small_sphere_in_water_um2_per_um3": {"400 to 700 nm": 18, "700 to 1350 nm": 4.1}, "mean_interband_ε2_from_800_to_2500_nm": 53}, "structure": {"cell": {"a": 14.672}, "sites": [["La", "24e", 0.2931, 0, 0], ["Mg", "4a", 0, 0, 0], ["Mg", "24d", 0, 0.25, 0.25], ["Mg", "32f", 0.1226, 0.1226, 0.1226], ["Mg", "32f", 0.3274, 0.3274, 0.3274], ["Ge", "4b", 0.5, 0.5, 0.5]], "relaxed_in": "r²SCAN", "starting_structure": "a guess, made by putting other elements into another crystal's structure, and relaxing or resizing it with learned potentials"}, "ground_state": {"method": "r²SCAN", "program": "dft", "energy_above_hull_meV_per_atom": 0, "magnetic_order": "none"}, "notes_on_the_results": {"notes": ["The mean ε₁ first rises through zero at 0.36 eV, but with an ε₂ of 107 that is too damped to count as a plasmon. The lowest zero that is sharp, or has little loss, is the plasmon at 10.91 eV.", "The mean ε₂ of the transitions between bands is already over 1 at 0.3 eV, the lowest energy that is looked at, so no onset is given. A clear window, in which it stays under 1 just above the plasmon, is looked for only where the plasmon lies under 5 eV.", "The absorption of a small sphere of it in water has no strong, clear peak between 0.5 and 5 eV, but rises to 187 μm² per μm³ by 5 eV. The sphere's plasmon needs ε₁ near −3.5 and a small ε₂."]}, "run_times": {"this_property": ["r²SCAN single point with independent-particle optics (30 atoms, 5×5×5 k-mesh, 444 bands, k·p interpolation between the k-points): 69 s on 16 vCPUs (AMD EPYC)."]}}